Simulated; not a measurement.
{"step": "CHCHCHCHC(C)O* + O* → CCHCHCHC(C)O* + OH*", "face": "Ir(211)", "about": "Part of a network of reactions for the thermal atomic layer deposition of Ir on itself. The slab was cut from the crystal at rev-vdW-DF2's lattice (a = 3.859 Å), and is 8.5 Å thick, with its lowest 50% of atoms held. It has (111) terraces three atoms wide, between (100) steps. In rev-vdW-DF2's tests of this slab with Cl, CO and an adatom, a finer k-mesh than the energies' moved an energy of adsorption by up to 0.008 eV (0.4%), a wider cell (where the site was the same) by 0.009 eV (0.5%), and more held layers by 0.02 eV (1.2%), where the percentages are of those energies' mean size.", "method": "Plane-wave PAW DFT in our DFT code. rev-vdW-DF2 made the structures and vibrations, from starts that learned potentials proposed, and r²SCAN+rVV10, optB88-vdW and RPBE are single points on those structures. optB88-vdW is close kin to rev-vdW-DF2, so their agreement shows little, and RPBE has no dispersion, so it binds large fragments too weakly. A star marks what is adsorbed. Each fragment is alone in its cell on a clean face, where a film that grows is crowded and rough. Energies are electronic, with no zero-point energy unless they say so. The slab is Ir72, with its lowest 36 atoms held, in a cell of 1.09 nm² by 25 Å, with a dipole correction. Its k-mesh is 2×2 shifted for structures and 3×3 shifted for energies, which are extrapolated from a Gaussian smearing of 0.2 eV. Each energy had a search for lower electronic states. rev-vdW-DF2's also tested for a magnet, and the other methods have spin only where it found one. Wavenumbers are with the slab held still, so by the reduced mass the stretch of a bond to one of its atoms is too low, by up to about half where that atom is much the lighter. Reactants and products are each at their lowest found, and apart, from runs that aren't among those timed here. Atoms count as bonded within 1.22 times the sum of their covalent radii plus 0.1 Å, and hollows of different stacking aren't told apart.", "search": "The learned potential PET-MAD began 18 scans and 40 guesses with the bonds half made, and refined the lowest, which it also tried at 24 other places. Another learned potential climbed from 32 copies of the lowest tops. DFT tried 3 of the lowest paths, and a lower one may exist. Moves between sites and conformers are taken to be faster than the step. One calculator jumped between all these structures, which is the likely cause of any warning on its trajectory's energy.", "known_errors": ["Against 15 barriers of small molecules on Ru, Rh, Ir and NiAl, derived from measurements (three are those of functionals that match molecular beams, one of them RPBE), the mean absolute error was 0.41 eV (46% of the mean size) in rev-vdW-DF2, 0.50 (55%) in r²SCAN+rVV10, 0.35 (39%) in optB88-vdW and 0.16 (18%) in RPBE. On average rev-vdW-DF2 put the 7 from the gas 0.56 eV (77%) too low, the 5 splittings on the surface 0.29 eV (31%) too low and the 3 recombinations 0.28 eV (22%) too high. In rev-vdW-DF2, 29 differences between them of over 0.2 eV (0.87 on average) were 58% off, and 86% had the right sign. So rev-vdW-DF2 missed our pass mark (0.2 eV and 25%, with differences under 50% off and 85% right in sign). RPBE met it. Trends between faces are barely tested. No measured case had a halogen, a precursor or a large ligand, or was on Mo or a silicide.", "A random 162 steps were searched again on PET-MAD alone, about three times as hard and from another seed. In rev-vdW-DF2 its top was over 0.1 eV lower (about 14% of a typical barrier) in 24, and that much higher in 11. Only 10 of the lower ones were converged saddles that lead to the products, and those were at most 0.5 eV lower.", "As a test of the program alone, VASP made r²SCAN+rVV10 single points on the same structures for 1099 steps of smaller fragments without spin. Its barriers differed from our DFT code's by a mean 0.004 eV (0.6% of their mean size), and by at most 0.03."], "outcome": "The top is a saddle that was converged on DFT's forces, with a negative curvature along its mode. DFT relaxations from its two sides gave the structures before and after it. Those could stop at 0.05 eV/Å, so either may be a shelf and no true minimum.", "top_above_the_reactants_eV": {"rev-vdW-DF2": 1.98, "r²SCAN+rVV10": 2.14, "optB88-vdW": 1.96, "RPBE": 1.94, "range": "0.20 eV, 10% of their mean size (0.18 eV without RPBE)"}, "reaction_energy_eV": {"rev-vdW-DF2": 0.13, "r²SCAN+rVV10": 0.18, "optB88-vdW": 0.15, "RPBE": 0.24, "range": "0.11 eV, 63% of their mean size (0.05 eV without RPBE)", "signs": "agree"}, "rates": {"about": "By transition-state theory, at kT/h over the highest in free energy of the top and the two sides, with no tunnelling, diffusion or count of equivalent paths. Where two fragments meet, a constant is per site, and is to be multiplied by both coverages. The adsorbate's atoms vibrate harmonically on a rigid slab, with imaginary modes and those under 50 cm⁻¹ raised to that, which understates the entropy of what is loosely bound.", "°C": [200, 300, 400], "forward": {"rev-vdW-DF2_zero_point_change_to_the_top_eV": -0.14, "rev-vdW-DF2_prefactor_over_the_top_at_300_°C_per_s": "4.2e+12", "log10_rate_constant_per_s": {"rev-vdW-DF2": [-7.0, -3.5, -1.1], "r²SCAN+rVV10": [-8.7, -4.9, -2.3], "optB88-vdW": [-6.8, -3.4, -1.0], "RPBE": [-6.6, -3.2, -0.8], "range": [2.1, 1.7, 1.5], "range_without_RPBE": [1.9, 1.5, 1.3]}}, "backward": {"rev-vdW-DF2_zero_point_change_to_the_top_eV": -0.17, "rev-vdW-DF2_prefactor_over_the_top_at_300_°C_per_s": "5.4e+12", "log10_rate_constant_per_s": {"rev-vdW-DF2": [-5.2, -2.0, 0.2], "r²SCAN+rVV10": [-6.4, -3.0, -0.7], "optB88-vdW": [-4.8, -1.7, 0.5], "RPBE": [-3.7, -0.8, 1.3], "range": [2.7, 2.2, 2.0], "range_without_RPBE": [1.6, 1.3, 1.2]}}}, "in_rev-vdW-DF2": {"apart": {"CHCHCHCHC(C)O*": "C to 4 Ir; C to 1 Ir (×3); C to 2 Ir", "O*": "O to 2 Ir", "CCHCHCHC(C)O*": "C to 3 Ir (×2); C to 1 Ir (×3)", "OH*": "O to 2 Ir"}, "along_the_path": {"before": {"eV_against_the_top_on_the_structures_mesh": -0.83, "parting_C10–H11_Å": 1.1, "forming_H11–O12_Å": 2.38, "bonded": "C to 3 Ir; C to 1 Ir (×4); O to 1 Ir (×2)"}, "top": {"eV_against_the_top_on_the_structures_mesh": 0.0, "parting_C10–H11_Å": 1.43, "forming_H11–O12_Å": 1.19, "bonded": "C to 3 Ir; C to 1 Ir (×4); O to 1 Ir (×2)"}, "after": {"eV_against_the_top_on_the_structures_mesh": -0.45, "parting_C10–H11_Å": 2.73, "forming_H11–O12_Å": 0.98, "bonded": "C to 3 Ir; C to 1 Ir (×4); O to 1 Ir (×2)"}}, "at_the_top": {"bonds_to_the_slab_Å": {"C1–Ir(s)": [2.02, 2.03, 2.06], "C2–Ir(s)": [2.46], "O3–Ir(s)": [2.06], "C4–Ir(s)": [2.14], "C6–Ir(s)": [2.37], "C10–Ir(s)": [1.89], "O12–Ir(s)": [1.84]}, "own_bonds_Å": {"C1–C2": 1.48, "C2–O3": 1.32, "C2–C4": 1.45, "C4–C6": 1.44, "C6–C8": 1.44, "C8–C10": 1.37, "H11–O12": 1.19}, "bader_charge_e": -1.31, "bader_charges_e": {"C1": -0.37, "C2": 0.66, "O3": -1.0, "C4": -0.09, "C6": -0.06, "C8": -0.01, "C10": -0.33, "O12": -0.79}, "work_function_eV": {"clean": 5.53, "with_it": 5.19}, "d_band_centre_of_the_bonded_atoms_when_clean_eV": -2.05, "largest_move_of_a_slab_atom_Å": 0.13, "wavenumbers_cm-1": "1348i 104 136 173 207 226 261 283 318 358 412 442 479 572 596 614 656 695 730 746 871 875 933 978 1014 1124 1158 1198 1249 1264 1275 1370 1434 3027 3055 3074", "structure_Å": "C1 0.00 0.00 0.12; C2 -0.65 -0.69 1.25; O3 -0.16 -1.82 1.71; C4 -1.90 -0.12 1.74; H5 -2.03 0.96 1.65; C6 -2.87 -0.91 2.44; H7 -2.54 -1.82 2.96; C8 -4.14 -0.33 2.78; H9 -4.65 -0.68 3.69; C10 -4.77 0.56 1.95; H11 -5.76 1.57 2.17; O12 -6.61 2.36 1.92; Ir(s) -1.31 0.63 -1.35; Ir(s) 0.83 -1.16 -1.33; Ir(s) 1.17 1.48 -0.60; Ir(s) -2.78 -1.16 0.09; Ir(s) -0.63 -2.99 0.08; Ir(s) -4.85 0.51 0.06; Ir(s) -7.01 2.29 0.13"}}, "run_times": ["a search for a fragment's poses with the learned potential PET-MAD (83 atoms): 1,039 s on 16 vCPUs (Intel Xeon).", "a search for a step's saddles with the learned potential PET-MAD (84 atoms): 1,784 s on 16 vCPUs (AMD EPYC).", "rev-vdW-DF2 search for a saddle and its ends in our DFT code, with the learned potential PET-MAD choosing the steps, 2 runs (84 atoms): 679 to 1,852 s each on 16 vCPUs (Intel Xeon).", "rev-vdW-DF2 relaxation of a slab in our DFT code (72 atoms): 37 s on 16 vCPUs (AMD EPYC).", "rev-vdW-DF2 single point on a slab in our DFT code, with a search for lower electronic states, 3 runs (72 to 84 atoms): 23 to 478 s each on 16 vCPUs (AMD EPYC).", "r²SCAN+rVV10 single point on a slab in our DFT code, with a search for lower electronic states, 2 runs (72 to 84 atoms): 120 to 227 s each on 16 vCPUs (AMD EPYC).", "optB88-vdW single point on a slab in our DFT code, with a search for lower electronic states, 2 runs (72 to 84 atoms): 48 to 62 s each on 16 vCPUs (AMD EPYC).", "RPBE single point on a slab in our DFT code, with a search for lower electronic states, 2 runs (72 to 84 atoms): 37 to 68 s each on 16 vCPUs (AMD EPYC, Intel Xeon).", "searches for saddles and their ends with a learned potential, and not DFT (84 atoms): 18 s on one shared H100.", "rev-vdW-DF2 force constants of an adsorbate by finite differences in our DFT code, 2 runs (84 atoms): 656 to 933 s each on 16 vCPUs (AMD EPYC, Intel Xeon)."]}